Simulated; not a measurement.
{"formula": "IrZn4Ga", "space_group": "C2/c", "property": "optical response and colour of a metal", "method": {"name": "r²SCAN", "program": "dft", "known_error": "In our tests on 21 metals, its reflectance near 633 nm missed the measured one by 4 percentage points in the median, but by 19 to 28 in copper, TiN and AuAl₂, and in an earlier test by 38 in VN."}, "notes": ["The spectrum is that of independent particles, without local fields or spin–orbit coupling. The free electrons' damping isn't calculated, but taken as 0.1 eV. The transitions between bands are smeared by 0.1 eV, and their lifetimes, which would smooth peaks and dips, are left out.", "A reflectance is a flat surface's at normal incidence, and the colour is that of its mirror reflection in daylight. They and ε are means over polarisations. The film is free-standing and has that mean ε, and the sunlight is AM1.5G. The sphere is far smaller than the wavelength, and a value for a range is a mean over photon energy. The dip is the lowest clear local minimum from 390 to 750 nm, and its place is only rough.", "The lowest plasmon is taken as the first energy at which ε₁ rises through zero with an ε₂ under 2, or under 5 if that zero is sharp. The strongest peak of energy loss can lie far higher. Over 8 eV ε₁ often grazes zero, so the plasmon can be many eV wide, and another zero could have counted. Its energy hasn't been tested against measurement."], "structure": {"cell": {"a": 5.001, "b": 14.301, "c": 4.859, "beta": 92.99}, "sites": [["Ir", "4e", 0, 0.1396, 0.25], ["Zn", "8f", 0.2371, 0.0253, 0.6146], ["Zn", "8f", 0.2473, 0.198, 0.7588], ["Ga", "4e", 0, 0.6314, 0.25]], "relaxed_in": "r²SCAN", "starting_structure": "a calculated one from the Alexandria database"}, "values": {"unscreened_plasma_energy_of_free_electrons_eV": 2.81, "least_unscreened_plasma_energy_over_polarisations_eV": 2.57, "polarisation_of_plasmon_and_onset": "in the direction in which the crystal conducts best", "lowest_plasmon_eV": 14.92, "interband_onset_eV": null, "reflectance_percent": {"450 nm": 52, "550 nm": 57, "633 nm": 57, "650 nm": 57}, "permittivity_at_633_nm": {"ε1": 7.1, "ε2": 29}, "dip_in_reflectance": {"wavelength_nm": 450, "reflectance_percent": 52}, "interband_ε2": {"0.5 eV": 41, "0.75 eV": 44, "1 eV": 36, "1.25 eV": 31, "1.5 eV": 31, "2 eV": 29, "3 eV": 21, "5 eV": 11}, "colour_CIELAB": {"L*": 80, "a*": -1, "b*": 4, "C*": 4}, "sunlight_absorbed_by_an_opaque_piece_percent": 43, "daylight_through_a_10_nm_film_percent": 16, "width_of_hyperbolic_range_eV": 0.0, "absorption_of_a_small_sphere_in_water_um2_per_um3": {"400 to 700 nm": 10, "700 to 1350 nm": 3.6}, "mean_interband_ε2_from_800_to_2500_nm": 37}, "ground_state": {"method": "r²SCAN", "program": "dft", "energy_above_hull_meV_per_atom": 100, "magnetic_order": "none"}, "notes_on_the_results": {"notes": ["The free electrons' plasma energy is 2.81 eV (3.1 at 17° from c, 2.8 along b and 2.6 at 14° from a). The plasmon is given for light polarised in the direction in which the crystal conducts best. That polarisation's ε₁ first rises through zero at 0.39 eV, but with an ε₂ of 52 that is too damped to count as a plasmon. The lowest zero that is sharp, or has little loss, is the plasmon at 14.92 eV.", "Up to 8 eV, the mean ε₂ of the transitions between bands has a local peak of 46 at 0.6 eV. For light polarised in the direction in which the crystal conducts best, the ε₂ of the transitions between bands is already over 1 at 0.3 eV, the lowest energy that is looked at, so no onset is given. A clear window, in which it stays under 1 just above the plasmon, is looked for only where the plasmon lies under 5 eV.", "At 633 nm, depending on the polarisation, the reflectance runs from 55 to 60%, a contrast of 6 points by the unrounded values.", "The absorption of a small sphere of it in water has no strong, clear peak between 0.5 and 5 eV, but rises to 48 μm² per μm³ by 5 eV. The sphere's plasmon needs ε₁ near −3.5 and a small ε₂.", "From 1.98 eV to 2.60 eV, ε₁ is negative for one polarisation and positive for another, and that is the widest of several such stretches. But to count as hyperbolic it has to be larger in size than ε₂ in both, and no such range is 0.05 eV wide. Within that stretch it comes nearest at 2.32 eV, where ε is −3.8 + 21i along b and 8.8 + 30i nearly perpendicular to the bc plane."]}, "run_times": {"this_property": ["r²SCAN single point with independent-particle optics (12 atoms, 360 k-points, 143 bands, k·p interpolation between the k-points): 2.1 min on 16 vCPUs (Intel Xeon)."]}}